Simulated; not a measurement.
{"formula": "SrAu4Si2", "space_group": "Cmmm", "property": "relaxed structure and formation energy", "method": {"name": "r²SCAN", "program": "dft", "known_error": "On alloys and other crystals with few anions or none in our tests, it missed measured formation enthalpies by 0.05 eV per atom and volumes by 1.5% on average. Its competing phases and elements may have used any of our builds. Put on one zero, their energies agreed within 0.13 meV per atom in nine of ten, but about one magnetic run in fifty ended in another state."}, "notes": ["A learned potential took the relaxation's first steps, and DFT finished it. No distortion of lower symmetry was looked for, except any that an order of spins or orbitals brings, so the crystal may be unstable against one.", "The values with spin–orbit coupling rest on a further run, with no atom moved. All the others leave it out.", "The hull is built from a list of measured and predicted phases of these elements, in the same method. Most of those were relaxed by a learned potential and then loosely by DFT, which in a few left the potential's cell as it was.", "In our tests the cohesive energies of 22 transition metals missed by 0.4 eV per atom on average, and a compound carries its elements' errors in proportion.", "The states at the Fermi level are averaged over about 0.1 eV.", "A label such as Au1 counts that element's sites, in the structure's order.", "The formation energy is relative to fcc Sr (ferromagnetic in r²SCAN, unlike the real metal; the moments lower that metal by about 8 meV per Sr atom), fcc Au and diamond Si.", "Our list of phases has no other structure of this formula, so none was compared."], "structure": {"cell": {"a": 4.482, "b": 13.304, "c": 4.544}, "sites": [["Sr", "2a", 0, 0, 0], ["Au", "4i", 0, 0.327, 0], ["Au", "4j", 0, 0.1764, 0.5], ["Si", "4j", 0, 0.4072, 0.5]], "relaxed_in": "r²SCAN", "before_relaxation": {"source": "a calculated one from the Alexandria database", "space_group": "Cmmm", "cell": {"a": 4.514, "b": 13.356, "c": 4.607}, "sites": [["Sr", "2a", 0, 0, 0], ["Au", "4i", 0, 0.3281, 0], ["Au", "4j", 0, 0.1769, 0.5], ["Si", "4j", 0, 0.4075, 0.5]]}}, "values": {"formation_energy_eV_per_atom": -0.422, "energy_above_hull_meV_per_atom": 14, "cohesive_energy_eV_per_atom": 3.97, "band_gap_eV": 0.0, "states_at_fermi_level_per_eV_per_atom": 0.37, "unenhanced_sommerfeld_coefficient_mJ_per_K2_per_mol_of_atoms": 0.87, "density_g_per_cm3": 11.42, "volume_Å3_per_atom": 19.35, "magnetic_order": "none", "formation_energy_with_spin_orbit_eV_per_atom": -0.428, "band_gap_with_spin_orbit_eV": 0.0, "states_at_fermi_level_with_spin_orbit_per_eV_per_atom": 0.37, "dimensions_of_bonding": 3, "is_polar": false, "nearest_neighbours_Å": {"Si–Si": 2.47, "Au–Si": 2.5, "Sr–Au": 3.21}, "neighbours": {"Sr": "8 Au (4 at 3.21 and 4 at 3.27 Å) and 8 Si at 3.42 Å", "Au1": "2 Si at 2.51 Å (130° apart), 8 Au (2 at 3.03, 2 at 3.04 and 4 at 3.19 Å) and 2 Sr at 3.21 Å", "Au2": "3 Si (2 at 2.50 and 1 at 3.07 Å, the nearest two 127° apart), 8 Au (2 at 2.98, 2 at 3.03 and 4 at 3.19 Å) and 2 Sr at 3.27 Å", "Si": "1 Si at 2.47 Å, 5 Au (2 at 2.50, 2 at 2.51 and 1 at 3.07 Å) and 4 Sr at 3.42 Å"}, "lowest_mixture_of_other_formulas": [{"formula": "SrAu3Si", "space_group": "P4/nmm", "share_of_atoms": 0.714, "formation_energy_eV_per_atom": -0.606, "structure_is_by_analogy": true}, {"formula": "Au4Si", "space_group": "I-42m", "share_of_atoms": 0.179, "formation_energy_eV_per_atom": -0.019, "structure_is_from": "OQMD"}, {"formula": "Si", "share_of_atoms": 0.107}], "energy_above_that_mixture_meV_per_atom": 14}, "notes_on_the_results": {"notes": ["The relaxed crystal is itself among the listed phases, one from Alexandria.", "No lower state came from starting with parallel spins."]}, "run_times": {"relaxation_and_ground_state": ["The learned potential PET-MAD, first guess at the structure, which DFT may not use (7 atoms): 12 s on 4 vCPUs (AMD EPYC).", "r²SCAN single point, 5 runs (7 atoms): from 9 s (75 k-points, spin-polarised) to 17 s (648 k-points) on 4 vCPUs (AMD EPYC), summing to 64 s.", "r²SCAN relaxation, 2 runs (7 atoms, 5 steps): 10 s (270 k-points) and 14 s (648 k-points) on 16 vCPUs (AMD EPYC).", "r²SCAN single point with band energies (7 atoms, 324 k-points, bands at 261 k-points): 8 s on 16 vCPUs (Intel Xeon).", "r²SCAN single point with density of states (7 atoms, 189 k-points, 1,512-point k-mesh for the density of states): 9 s on 16 vCPUs (AMD EPYC).", "r²SCAN+SOC single point with density of states (7 atoms, 189 k-points, 1,512-point k-mesh for the density of states): 28 s on 16 vCPUs (AMD EPYC).", "Together these used 23 vCPU-minutes."]}}